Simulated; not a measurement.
{"formula": "MgS2O7", "space_group": "P-1", "property": "vacancy", "of": {"defect": "S vacancy", "site": ["S", "2i", 0.0032, 0.6427, 0.2661], "charge": 0}, "method": {"name": "r²SCAN supercell, relaxed in a fixed cell", "program": "dft", "known_error": "In 25 pure metals the vacancy's energy was 0.3 eV from the measured one on average and up to 1.1 eV off, and five vacancies other than O's in compounds with a gap were 0.2 to 1.1 eV too low; no alloy or metallic compound was checked, and of magnetic compounds only two oxides, whose O vacancies were 0.3 and 0.9 eV too high."}, "notes": ["Those differ slightly, which adds to the error of any difference between the runs, and can by itself fail a check.", "It is in a supercell of 80 atoms that repeats every 10.4 Å.", "In the compound the chemical potential of S is at most its element's, and wherever it is lower, the vacancy costs less by as much.", "Only the neutral defect was calculated, though in a crystal with a gap a charged one may cost less.", "An element's sites are numbered in the order in which the structure lists them.", "The remaining notes are on the crystal's structure and ground state.", "The gap in r²SCAN is typically 20 to 30% too narrow, by our tests."], "structure": {"cell": {"a": 4.912, "b": 6.978, "c": 8.241, "alpha": 92.39, "beta": 94.72, "gamma": 105.92}, "sites": [["Mg", "1a", 0, 0, 0], ["Mg", "1h", 0.5, 0.5, 0.5], ["S", "2i", 0.0032, 0.6427, 0.2661], ["S", "2i", 0.3689, 0.7506, 0.811], ["O", "2i", 0.0885, 0.8072, 0.1643], ["O", "2i", 0.1597, 0.3208, 0.6034], ["O", "2i", 0.159, 0.8596, 0.8199], ["O", "2i", 0.2175, 0.5245, 0.8624], ["O", "2i", 0.2308, 0.5571, 0.3155], ["O", "2i", 0.3969, 0.1894, 0.0633], ["O", "2i", 0.4464, 0.7294, 0.6469]], "relaxed_in": "r²SCAN", "starting_structure": "a calculated one from the Materials Project"}, "values": {"formation_energy_with_its_atom_put_in_its_element_eV": 8.18, "element_as": "orthorhombic S₈ (space group Fddd)", "change_of_net_moment_muB": 0.0}, "ground_state": {"method": "r²SCAN", "program": "dft", "energy_above_hull_meV_per_atom": 0, "magnetic_order": "none"}, "notes_on_the_results": {"notes": ["Of the sites that DFT relaxed, the cheapest is S1. With no atom moved, it would take 18.80 eV in a run without spin, and perhaps far less with spin.", "Relaxing moves the nearest atoms: 4 O by between 0.19 Å inwards and 0.09 Å outwards. That counts only the distance from the site, and the whole move is up to 2.44 Å. The distances that shorten by 0.4 Å or more, to under 3.6 Å, are 2 O–O from 2.43 to 1.28 Å, 1 Mg–O from 3.94 to 2.22 Å, 1 Mg–O from 4.05 to 2.93 Å, 1 O–O from 3.43 to 2.78 Å, 1 O–O from 3.92 to 2.87 Å, 1 O–O from 3.74 to 2.90 Å and 4 more, which may include new bonds.", "The crystal's gap in r²SCAN is 6.62 eV, and the vacancy leaves 6.0 electrons in it, about 1.0 eV above the valence band, and 2.0 empty states in it, about 2.0 eV above the valence band.", "A learned potential (PET-OMat) gave DFT its first guesses. It also pushed the atoms around this vacancy to look for other minima, and the lowest that it reached in that way led DFT to a higher form. 12 further starting structures for DFT had a new bond or two between the vacancy's anions. One of those gave the lowest form. Also relaxed: S2 from a pushed guess, 0.18 eV higher (its largest move is O's 1.57 Å, its shortest new contact is O–O at 1.29 Å and its highest filled level lies about 1.0 eV above the valence band); S1 from a pushed guess, 0.23 eV higher (its largest move is O's 1.27 Å, its shortest new contact is O–O at 1.25 Å and its highest filled level lies about 1.3 eV above the valence band); S2 from a starting structure with bonded anions, 0.25 eV higher (its largest move is O's 2.33 Å, its shortest new contact is O–O at 1.22 Å and its highest filled level lies about 2.3 eV above the valence band); S2 from the undistorted crystal, 0.27 eV higher; S1 from a starting structure with bonded anions, 0.29 eV higher; S2 from a starting structure with bonded anions, 0.31 eV higher; S2 from a starting structure with bonded anions, 1.07 eV higher; S1 from a starting structure with bonded anions, 1.34 eV higher."]}, "run_times": {"this_property": ["The learned potential PET-OMat, relaxations of a supercell with a vacancy (79 atoms, 2 defect positions): 3.0 min on 16 vCPUs (AMD EPYC).", "r²SCAN relaxation in a fixed cell, 25 runs (8 k-points): from 34 s (80 atoms, 6 steps) to 3.1 min (79 atoms, 33 steps) on 16 vCPUs (AMD EPYC), summing to 42 min.", "r²SCAN single point, 34 runs: from 9 s (20 atoms, 72 k-points) to 68 s (79 atoms, 8 k-points, spin-polarised) on 16 vCPUs, summing to 25 min.", "r²SCAN single point (20 atoms, 32 k-points): 11 s on 4 vCPUs (AMD EPYC).", "r²SCAN single point, 3 runs (79 atoms, 8 k-points, spin-polarised): 87 s to 2.5 min each on 16 vCPUs (AMD EPYC), summing to 5.5 min.", "Together these used 20 vCPU-hours.", "Its runs, timed or not, include those on the perfect crystal, but not any shared ones behind its element's energy."]}}